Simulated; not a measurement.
{"formula": "K2SrZn2O4", "space_group": "C2/m", "property": "lattice thermal conductivity", "of": {"temperature_K": 300}, "method": {"name": "the phonons' Boltzmann equation with three-phonon, four-phonon and isotope scattering, and wave-like tunnelling between branches, on forces from r²SCAN", "program": "The DFT code, phono3py 4.13 and FourPhonon 1.3, with our own scripts for the force constants", "known_error": "In our test of r²SCAN near 300 K on 7 crystals with such strongly damped phonons, it was typically a factor of 1.4 from the measured value, and mostly too low."}, "notes": ["The crystal is taken as perfectly ordered, and any mixing of its elements on one kind of site, as in a solid solution, would usually lower the conductivity, and greatly if their masses differ widely.", "The conductivity is a mean over directions, for the perfect lattice as it is at 0 K, whether or not that survives to this temperature.", "The force constants were fitted to the forces in 158 randomly displaced supercells, with Born charges found by perturbation theory with r²SCAN.", "The strongest bonds set the cubic forces' share, which says little of a loosely held atom.", "The carriers' medians are weighted by the heat that each mode carries, and that of the free path needn't be the product of the other two. These medians follow whichever modes still carry the heat, so more scattering can raise them.", "Branches are counted from the lowest at each wavevector.", "The phonons' mesh has 1,050 wavevectors, and a listed mode's share of the heat is that of all its equivalent wavevectors together. The modes nearest Γ also stand for the longer waves that the mesh misses, so their shares, and those of the lowest frequencies, depend on the mesh.", "Tunnelling between branches is in the conductivity, and is left out of the shares of the heat and of the medians.", "An element's sites are numbered in the order in which the structure lists them.", "Wavevectors q are in the reciprocal axes of the conventional cell.", "The remaining notes are on the crystal's structure and ground state.", "The gap of an oxide of Zn, Cd, In or tetravalent Sn in r²SCAN is often half the real one."], "caution": "Some of these results are doubtful; see the notes after them.", "values": {"conductivity_W_per_m_K": 2.8, "conductivity_by_axis_W_per_m_K": {"a": 1.9, "b": 2.8, "c": 2.9}, "principal_conductivities_W_per_m_K": [1.9, 2.8, 3.6], "isotopically_pure_conductivity_W_per_m_K": 2.8, "conductivity_in_100_nm_grains_W_per_m_K": 2.1, "conductivity_by_axis_within_one_100_nm_grain_W_per_m_K": {"a": 1.4, "b": 2.3, "c": 2.0}, "frequency_below_which_heat_is_carried_in_100_nm_grains_cm-1": {"50%": 63, "90%": 205}, "percent_of_heat_by_the_lowest_three_branches_in_100_nm_grains": 65, "lattice_thermal_diffusivity_mm2_per_s": 1.3, "isochoric_heat_capacity_MJ_per_m3_K": 2.15, "heat_carriers": {"median_free_path_nm": 19, "median_speed_km_per_s": 2.7, "median_lifetime_ps": 6.8, "percent_of_heat_capacity_that_carries_half_the_heat": 0.76}, "frequency_below_which_heat_is_carried_cm-1": {"50%": 50, "90%": 158}, "percent_of_heat_by_frequency_cm-1": {"0 to 50": 50, "50 to 100": 28, "100 to 150": 11, "150 to 200": 3, "200 to 250": 2, "250 to 300": 1, "300 to 350": 1, "over 350": 4}, "percent_of_heat_by_branch": {"1": 31, "2": 24, "3": 19, "4": 2, "5": 2, "6": 2, "7 to 27": 20}, "modes_that_carry_the_most_heat": [{"branch": 1, "at": "q = (1/5, 0, −1/7)", "equivalent_wavevectors": 2, "frequency_cm-1": 13, "speed_km_per_s": 3.8, "lifetime_ps": 110, "percent_of_heat": 5.7}, {"branch": 2, "at": "q = (0, 0, 1/7)", "equivalent_wavevectors": 2, "frequency_cm-1": 22, "speed_km_per_s": 3.2, "lifetime_ps": 71, "percent_of_heat": 2.9}, {"branch": 2, "at": "q = (1/5, 1/15, −1/7)", "equivalent_wavevectors": 4, "frequency_cm-1": 24, "speed_km_per_s": 2.9, "lifetime_ps": 50, "percent_of_heat": 2.7}, {"branch": 3, "at": "q = (1/5, 0, −1/7)", "equivalent_wavevectors": 2, "frequency_cm-1": 27, "speed_km_per_s": 4.6, "lifetime_ps": 32, "percent_of_heat": 2.4}, {"branch": 1, "at": "q = (1/5, 0, 0)", "equivalent_wavevectors": 2, "frequency_cm-1": 21, "speed_km_per_s": 3.5, "lifetime_ps": 41, "percent_of_heat": 2.0}, {"branch": 1, "at": "q = (1/5, 1/15, −1/7)", "equivalent_wavevectors": 4, "frequency_cm-1": 21, "speed_km_per_s": 2.6, "lifetime_ps": 42, "percent_of_heat": 1.8}, {"branch": 2, "at": "q = (0, 1/15, 0)", "equivalent_wavevectors": 2, "frequency_cm-1": 20, "speed_km_per_s": 3.1, "lifetime_ps": 42, "percent_of_heat": 1.6}, {"branch": 3, "at": "q = (0, 1/15, 1/7)", "equivalent_wavevectors": 4, "frequency_cm-1": 51, "speed_km_per_s": 5.1, "lifetime_ps": 8.9, "percent_of_heat": 1.6}], "heat_capacity_weighted_anharmonic_linewidth_percent_of_frequency": 5.2, "cubic_forces_at_classical_thermal_displacements_percent_of_harmonic": 23, "four_phonon_percent_of_heat_carrying_phonons_scattering": 13, "tunnelling_percent_of_conductivity": 12}, "structure": {"cell": {"a": 12.295, "b": 3.605, "c": 9.029, "beta": 130.73}, "sites": [["K", "4i", 0.1657, 0, 0.7724], ["Sr", "2a", 0, 0, 0], ["Zn", "4i", 0.3604, 0, 0.6315], ["O", "4i", 0.2298, 0, 0.3507], ["O", "4i", 0.4461, 0, 0.1374]], "relaxed_in": "r²SCAN", "starting_structure": "a calculated one from the Alexandria database"}, "ground_state": {"method": "r²SCAN", "program": "dft", "energy_above_hull_meV_per_atom": 9, "magnetic_order": "none"}, "notes_on_the_results": {"notes": ["The direction of the lowest principal value lies 1° from a.", "The conductivity would be 15% higher without four-phonon scattering, and 1% lower in the relaxation-time approximation.", "Our own correction for the longest sound waves, which phono3py's mesh samples poorly, gives 12% of the conductivity.", "The grains' walls are taken to scatter every phonon. The conductivity in grains includes 0.32 W/(m K) of tunnelling, which was calculated again with the walls' scattering added to the modes' widths. The values by axis within one grain include tunnelling.", "Tunnelling isn't calculated again for the mean values without four-phonon scattering and with one isotope of each element, but is held at 0.32 W/(m K).", "By the fitted force constants, the lowest optical mode at Γ is 80 cm⁻¹, with 76% of its kinetic energy on K and 11% on Zn; and the lowest mode of the waves that double the cell, at q = (1, 0, 1/2), is 37 cm⁻¹, with 44% of its kinetic energy on Zn, 33% on Sr and 21% on O (11% on O1 and 10% on O2). Under 40 cm⁻¹ the fit can be off by tens of cm⁻¹, and can hide a weak instability. A mode can be low because its atoms are heavy, so these shares needn't show which atom is held most loosely.", "At 300 K its phonons are strongly damped. Heat then also shifts their frequencies, which is left out, and can change the value by a third or more.", "A separate calculation of its harmonic spectrum, by frozen waves, found no imaginary mode at its own wavevectors."]}, "run_times": {"this_property": ["Drawing of randomly displaced supercells: 2 s on 4 vCPUs (AMD EPYC).", "r²SCAN single point, 120 runs: from 10 s (27 atoms, 2×2×2 k-mesh) to 46 s (36 atoms, 8 k-points) on 4 vCPUs (Intel Xeon), summing to 39 min.", "r²SCAN single point, 42 runs (45 atoms): from 5 s to 15 s (both of those: 8 k-points) on 16 vCPUs, summing to 7.0 min.", "r²SCAN DFPT permittivity and Born charges with their ground state (9 atoms, 108 k-points, further k-points of its own for the field's response): 28 s on 4 vCPUs (Intel Xeon 6975P-C).", "phono3py and FourPhonon, phonon Boltzmann transport with three-phonon scattering and randomly sampled four-phonon processes, after a fit of force constants to given forces (9 atoms, 1,050 three-phonon q-points): 5.0 min on 16 vCPUs (AMD EPYC).", "Together these used 5.9 vCPU-hours."]}}